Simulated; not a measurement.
{"formula": "ZrTe", "space_group": "Pnma", "property": "thermal expansion", "method": {"name": "the quasi-harmonic approximation to first order (Grüneisen's relation), by finite displacements in r²SCAN", "program": "The DFT code for the forces and stresses, with our own scripts for the phonons and their sums", "known_error": "In our test of r²SCAN on 24 metals, mostly elements, the mean coefficient near 300 K was typically 10% from the measured one, and nine in ten were within 27%, while along an axis r²SCAN and PBEsol differed by up to 7 × 10⁻⁶/K in seven metals, and by 17 in a layered one."}, "notes": ["The phonons are frozen waves at 4 special wavevectors, in supercells of up to 16 atoms, with the crystal pulled and pushed by up to 0.8%.", "The modes and the stiffness are kept as at 0 K, so above 300 K a real crystal's coefficient usually rises further than these do.", "The full quasi-harmonic approximation, which lets the crystal soften as it swells, is no surer than the first order. Here the full approximation takes each frequency as a straight line in the strain. In our test on seven cubic crystals, a fifth to a third of its rise over the first-order value came from that simplification.", "In our test, a finer set of wavevectors typically moved the Grüneisen parameter of a group of modes by under 0.1, but by up to 0.4, and its mean frequency by up to 6%.", "The listed modes are at the volume of 0 K, and their Grüneisen parameters are for pressure from all sides. A single mode's is less sure than a group's, above all at a low frequency.", "In a metal the axes are much less sure than their mean.", "Left out are defects, melting and other changes of phase, and any anharmonicity beyond the modes' shift with strain.", "A mean coefficient is over the directions, and at one temperature unless a range is named. The bulk moduli are Reuss's bound. Those at 0 and 300 K are the static lattice's at those temperatures' volumes, so they have only the softening that comes from swelling. The modes are grouped by frequency, and their Grüneisen parameters are weighted by heat capacity. Those, the thermal pressures and any compliances are at the volume of 0 K with zero-point motion, and the mean coefficient is the thermal pressure over three times the modulus there.", "Wavevectors q are in the reciprocal axes of the conventional cell.", "The values leave out spin–orbit coupling.", "The remaining notes are on the crystal's structure and ground state.", "A real form can lie above another if it is made at high pressure or temperature. DFT can also misrank two forms, as r²SCAN puts rutile above anatase, and hcp Co above bcc."], "caution": "Some of these results are doubtful; see the notes after them.", "structure": {"cell": {"a": 7.438, "b": 3.812, "c": 6.993}, "sites": [["Zr", "4c", 0.0076, 0.25, 0.1876], ["Te", "4c", 0.2087, 0.25, 0.5752]], "relaxed_in": "r²SCAN", "starting_structure": "a measured one from the Crystallography Open Database"}, "values": {"mean_linear_expansion_at_300_K_1e-6_per_K": 10.0, "expansion_by_axis_at_300_K_1e-6_per_K": {"a": 8.2, "b": 13.0, "c": 8.7}, "thermal_pressure_by_axis_at_300_K_MPa_per_K": {"a": 2.7, "b": 2.7, "c": 2.6}, "compliances_at_0_K_per_TPa": {"S11": 14.7, "S22": 12.4, "S33": 9.93, "S12": -6.56, "S13": -5.46, "S23": -0.83}, "mean_linear_expansion_by_temperature_1e-6_per_K": {"100 K": 7.3, "200 K": 9.4, "300 K": 10.0, "400 K": 10.2, "500 K": 10.3, "700 K": 10.5, "1000 K": 10.6, "1300 K": null}, "mean_linear_expansion_from_300_to_1000_K_1e-6_per_K": 10.4, "fully_quasi_harmonic_expansion_at_300_K_1e-6_per_K": 10.5, "electrons_part_of_expansion_1e-6_per_K": 0.1, "mean_gruneisen_parameter_at_300_K": 1.64, "mean_frequency_by_third_of_the_modes_cm-1": {"lowest": 87, "middle": 141, "highest": 189}, "gruneisen_parameter_by_third_of_the_modes": {"lowest": 1.4, "middle": 1.8, "highest": 1.7}, "part_of_mean_expansion_by_third_of_the_modes_1e-6_per_K": {"lowest": 3.0, "middle": 3.5, "highest": 3.4}, "thermal_pressure_at_300_K_MPa_per_K": 2.7, "zero_point_swelling_percent_of_volume": 0.31, "volume_at_300_K_Å3_per_atom": 25.03, "density_at_300_K_g_per_cm3": 7.26, "static_bulk_modulus_GPa": 90, "bulk_modulus_at_0_K_GPa": 89, "bulk_modulus_at_300_K_GPa": 86, "heat_capacity_at_constant_pressure_at_300_K_J_per_K_mol_atoms": 24.6, "specific_heat_at_300_K_J_per_g_K": 0.225, "electrons_part_of_heat_capacity_J_per_K_mol_atoms": 0.3, "calculated_wavevectors": [{"at": "q = (1/2, 0, 0)", "percent_of_zone": 25.0, "modes_as_cm-1_and_gruneisen_parameter": [[62, 2.1], [62, 2.1], [74, 1.6], [74, 1.6], [85, 1.8], [85, 1.8], [93, 1.3], [93, 1.3], [102, 2.1], [102, 2.1], [127, 1.1], [127, 1.1], [157, 1.7], [157, 1.7], [162, 2.0], [162, 2.0], [164, 1.5], [164, 1.5], [190, 1.57], [190, 1.57], [200, 1.62], [200, 1.62], [202, 1.68], [202, 1.68]]}, {"at": "q = (1/2, 0, 1/2)", "percent_of_zone": 25.0, "modes_as_cm-1_and_gruneisen_parameter": [[59, 0.2], [59, 0.2], [76, 1.3], [76, 1.3], [85, 1.4], [85, 1.4], [87, 1.4], [87, 1.4], [119, 2.7], [119, 2.7], [131, 1.8], [131, 1.8], [153, 1.5], [153, 1.5], [160, 1.8], [160, 1.8], [162, 1.4], [162, 1.4], [185, 1.54], [185, 1.54], [200, 1.7], [200, 1.7], [201, 1.72], [201, 1.72]]}, {"at": "q = (1/2, 1/2, 0)", "percent_of_zone": 25.0, "modes_as_cm-1_and_gruneisen_parameter": [[78, 1.1], [78, 1.1], [78, 1.1], [78, 1.1], [114, 1.6], [114, 1.6], [114, 1.6], [114, 1.6], [129, 1.7], [129, 1.7], [129, 1.7], [129, 1.7], [155, 1.9], [155, 1.9], [155, 1.9], [155, 1.9], [181, 1.97], [181, 1.97], [181, 1.97], [181, 1.97], [198, 1.59], [198, 1.59], [198, 1.59], [198, 1.59]]}, {"at": "q = (1/2, 1/2, 1/2)", "percent_of_zone": 25.0, "modes_as_cm-1_and_gruneisen_parameter": [[89, 1.8], [89, 1.8], [89, 1.8], [89, 1.8], [106, 1.3], [106, 1.3], [106, 1.3], [106, 1.3], [126, 1.4], [126, 1.4], [126, 1.4], [126, 1.4], [156, 2.2], [156, 2.2], [156, 2.2], [156, 2.2], [180, 1.95], [180, 1.95], [180, 1.95], [180, 1.95], [199, 1.57], [199, 1.57], [199, 1.57], [199, 1.57]]}]}, "measured": ["Measured: volume 24.20 Å³/atom (293 K, diffraction)."], "ground_state": {"method": "r²SCAN", "program": "dft", "energy_above_hull_meV_per_atom": 25, "magnetic_order": "none"}, "notes_on_the_results": {"notes": ["The wavevectors were chosen by the learned potentials PET-OMAD and PET-MAD, which give 8.2 and 9.0 × 10⁻⁶/K for the mean coefficient at 300 K, on structures that the potentials relaxed and DFT didn't. To judge by them, this set may miss the mean coefficient by 0.4 × 10⁻⁶/K, and an axis by 0.9.", "By 1300 K its length along an axis has changed by over 1.7%, beyond which this first-order theory isn't trusted. At face value, and if the crystal stays solid, its mean coefficient is 10.8 × 10⁻⁶/K at 1300 K, which isn't counted as a result.", "No mode at these wavevectors has a negative Grüneisen parameter.", "In DFT the crystal has no imaginary mode at the wavevectors that were calculated for these numbers, near the volume that zero-point motion gives it. The electrons are smeared by 0.25 eV, which can hide an instability that comes from states near the Fermi level. The crystal is stable throughout the zone in the learned potentials PET-OMAD, PET-MAD and PET-OMat, on structures that the potentials relaxed and DFT didn't.", "A separate calculation of its harmonic spectrum, by frozen waves, found no imaginary mode at its own wavevectors.", "The remaining notes are on the crystal's structure and ground state.", "The crystal lies 25 meV per atom above another structure of this formula, a measured one (COD 1541211) in space group P-6m2."]}, "run_times": {"this_property": ["The learned potential PET-OMAD, relaxation, and quasi-harmonic phonons in supercells (8-atom unit cell): 2.0 min on 4 vCPUs (AMD EPYC).", "The learned potential PET-MAD, relaxation, and quasi-harmonic phonons in supercells (8-atom unit cell): 2.7 min on 4 vCPUs (AMD EPYC).", "The learned potential PET-OMat, relaxation, and quasi-harmonic phonons in supercells (8-atom unit cell): 1.9 min on 4 vCPUs (AMD EPYC).", "r²SCAN single point, 24 runs (8 atoms, 450 k-points): 22 to 35 s each on 4 vCPUs (AMD EPYC), summing to 12 min.", "r²SCAN single point, 84 runs (16 atoms): from 14 s (81 k-points) to 26 s (80 k-points) on 16 vCPUs (AMD EPYC), summing to 28 min.", "Together these used 8.6 vCPU-hours."]}}